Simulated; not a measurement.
{"formula": "Ni5SnGe", "space_group": "P4/mmm", "property": "orbital make-up of the electronic states", "method": {"name": "r²SCAN, with Löwdin's projections of the states", "program": "our DFT code", "known_error": "In our tests on 61 crystals, our DFT code and VASP agreed within 0.05 eV on a centre and 1 point on a share nine times in ten, but another choice of orbitals often changes a share by 10 to 60% of itself, and typically moves a centre by 0.1 eV, or by 0.3 for an early metal's d and 0.7 for a metal's p."}, "notes": ["Our DFT code projects the states on free atoms' orbitals, made orthogonal by Löwdin's method, and our own script averages over energy, so counts and shares are approximate.", "A shell's centre is the mean energy of the middle 80% of its filled states, over all its element's atoms, and its marks are the means around their 10% and 90% points. Its count includes its share of the bonds, so a formally empty shell has one too.", "Energies are from the Fermi level, and states are counted down to −12 eV, or −17 for Sn 5s, Sn 5p, Ge 4s and Ge 4p. A shell may have gaps between its marks, so its centre is a mean and needn't be a level. Weight in a distant band can pull a mark far out, and the centre too.", "Densities of states are of both spins, and are converged to about 5%, except beside narrow peaks and in dips. Those at the Fermi level are averaged over about 0.1 eV, so beside a steep edge they take in its tail.", "The rest of the states lies in shells that aren't named, such as most elements' outer s, or in no orbital, as between the atoms. Most metals' empty p shells aren't projected on, so their neighbours' counts and shares take in part of that weight.", "These states are calculated without spin–orbit coupling, which would split Sn 5p."], "values": {"filled_shells": {"Ni 3d": {"electrons_per_atom": 8.9, "centre_eV": -1.83, "lower_mark_eV": -3.6, "upper_mark_eV": -0.7}, "Sn 5s": {"electrons_per_atom": 1.4, "centre_eV": -8.69, "lower_mark_eV": -10.5, "upper_mark_eV": -3.8}, "Sn 5p": {"electrons_per_atom": 3.0, "centre_eV": -4.43, "lower_mark_eV": -6.8, "upper_mark_eV": -2.1}, "Ge 4s": {"electrons_per_atom": 1.5, "centre_eV": -9.83, "lower_mark_eV": -11.1, "upper_mark_eV": -5.7}, "Ge 4p": {"electrons_per_atom": 3.3, "centre_eV": -4.1, "lower_mark_eV": -6.0, "upper_mark_eV": -1.3}}, "states_at_the_fermi_level_per_eV_per_atom": 0.19, "mean_states_per_eV_per_atom_in_ranges_from_the_fermi_level": {"−1.5 to 0 eV": 1.99, "−0.3 to 0 eV": 0.28, "0 to 0.3 eV": 0.22, "0 to 1.5 eV": 0.41}, "shares_at_the_fermi_level_percent": {"Ni 3d": 69, "Sn 5p": 12, "Ge 4p": 8, "Sn 5s": 3, "Ge 4s": 1, "the rest": 7}, "states_at_the_fermi_level_per_eV_per_atom_of_its_element": {"Ni 3d": 0.19, "Sn 5s": 0.036, "Sn 5p": 0.17, "Ge 4s": 0.011, "Ge 4p": 0.11}}, "structure": {"cell": {"a": 3.731, "c": 6.42}, "sites": [["Ni", "1a", 0, 0, 0], ["Ni", "4i", 0, 0.5, 0.2824], ["Sn", "1c", 0.5, 0.5, 0], ["Ge", "1b", 0, 0, 0.5]], "relaxed_in": "r²SCAN", "starting_structure": "a calculated one from the Alexandria database"}, "ground_state": {"method": "r²SCAN", "program": "our DFT code", "energy_above_hull_meV_per_atom": 57, "magnetic_order": "none"}, "notes_on_the_results": {"notes": ["Within 1.5 eV of the Fermi level the density of states, per eV and atom and averaged over about 0.1 eV, is highest (3.74) at −1.15 eV. It stays above half of that from −1.93 to −0.83 eV, which reaches beyond those 1.5 eV. Within 1.5 eV of the Fermi level it is lowest (0.19) at +0.05 eV."]}, "run_times": {"this_property": ["Our DFT code, r²SCAN single point with density of states (7 atoms, 600 k-points, 3,240-point k-mesh for the density of states): 36 s on 4 vCPUs (AMD EPYC)."]}}